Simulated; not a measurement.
{"formula": "K2S", "space_group": "Fm-3m", "property": "orbital make-up of the electronic states", "method": {"name": "r²SCAN+rVV10, with Löwdin's projections of the states", "program": "our DFT code", "known_error": "In our tests on 61 crystals, our DFT code and VASP agreed within 0.05 eV on a centre and 1 point on a share nine times in ten, but another choice of orbitals often changes a share by 10 to 60% of itself, and typically moves a centre by 0.1 eV, or by 0.3 for an early metal's d and 0.7 for a metal's p."}, "notes": ["Our DFT code projects the states on free atoms' orbitals, made orthogonal by Löwdin's method, and our own script averages over energy, so counts and shares are approximate.", "A shell's centre is the mean energy of the middle 80% of its filled states, over all its element's atoms, and its marks are the means around their 10% and 90% points. Its count includes its share of the bonds, so a formally empty shell has one too.", "Energies are from the valence-band top, and states are counted down to −17 eV. A shell may have gaps between its marks, so its centre is a mean and needn't be a level. Weight in a distant band can pull a mark far out, and the centre too.", "The shares of the highest filled and the lowest empty state are means over any states that are degenerate with them. Those within 0.3 eV can differ, since a flatter band nearby can outweigh that state.", "The remaining notes are on the crystal's structure and ground state.", "The gap in r²SCAN+rVV10 is typically 20 to 30% too narrow, by our tests."], "caution": "Some of these results are doubtful; see the notes after them.", "structure": {"cell": {"a": 7.358}, "sites": [["K", "8c", 0.25, 0.25, 0.25], ["S", "4a", 0, 0, 0]], "relaxed_in": "r²SCAN+rVV10", "starting_structure": "a measured one from the Crystallography Open Database"}, "values": {"filled_shells": {"K 3p": {"electrons_per_atom": 6.0, "centre_eV": -13.03, "lower_mark_eV": -13.2, "upper_mark_eV": -12.8}, "S 3p": {"electrons_per_atom": 5.4, "centre_eV": -0.23, "lower_mark_eV": -0.6, "upper_mark_eV": 0.0}}, "shares_within_0.3_eV_of_the_valence_band_top_percent": {"S 3p": 94, "the rest": 6}, "shares_within_0.3_eV_of_the_conduction_band_bottom_percent": {"S 3p": 4, "the rest": 96}, "shares_of_the_highest_filled_state_percent": {"S 3p": 96, "the rest": 4}, "shares_of_the_lowest_empty_state_percent": {"the rest": 100}}, "ground_state": {"method": "r²SCAN+rVV10", "program": "our DFT code", "energy_above_hull_meV_per_atom": 0, "magnetic_order": "none"}, "notes_on_the_results": {"notes": ["The highest energy at which K 3p holds most of the states is −12.78 eV, and the next band begins 2.70 eV above that.", "The rest of the states lies in shells that aren't named, such as most elements' outer s, or in no orbital, as between the atoms. At the conduction-band bottom it is so large that the named shells are a poor description. Most metals' empty p shells aren't projected on, so their neighbours' counts and shares take in part of that weight."]}, "run_times": {"this_property": ["Our DFT code, r²SCAN+rVV10 single point with density of states (3 atoms, 6×6×6 k-mesh, 13×13×13 k-mesh for the density of states): 8 s on 4 vCPUs (AMD EPYC)."]}}